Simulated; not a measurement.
{"formula": "BaCoF4", "space_group": "Cmc2_1", "property": "relaxed structure and ground state", "method": {"name": "HSEsol", "program": "dft", "in_general": "The crystal is relaxed with density functional theory in a plane-wave PAW code, using HSEsol, a hybrid of PBEsol with a quarter of exact exchange at short range, with spin. DFT starts from a learned potential's guess (PET-MAD or PET-OMat) where that lies near the starting structure, and from the starting structure too where the guess goes far. A few collinear magnetic orders are tried wherever a moment survives, and the relaxation keeps the starting symmetry unless such an order lowers it. All this is at 0 K, for perfectly ordered crystals, without zero-point energy, spin–orbit coupling, a Hubbard U or long-range dispersion forces. Here r²SCAN relaxes each crystal first and searches its magnetic orders. HSEsol then relaxes it again on a coarser k-mesh, and its energy is corrected to the usual mesh by the change that r²SCAN shows between the two. In HSE06, where we tested it, that leaves an error of about 2 meV per atom in an insulator, and up to 20 in a metal. Where both functionals give a crystal no moments and a gap of over 0.15 eV, and r²SCAN shows that the coarser mesh displaces its structure, that is corrected in the same way.", "caveats": ["The hcp Co that was compared keeps the crystal's symmetry. In our tests in HSE06, a state of its d orbitals with lower symmetry lay up to 0.11 eV per atom below that, though still above fcc Co.", "HSEsol keeps HSE06's screening length, which HSE06's authors chose partly by its agreement with 13 solids' measured band gaps, and this crystal may have been among them."]}, "notes": ["The hcp Co that was compared keeps the crystal's symmetry. In our tests in HSE06, a state of its d orbitals with lower symmetry lay up to 0.11 eV per atom below that, though still above fcc Co."], "structure": {"cell": {"a": 4.135, "b": 14.525, "c": 5.827}, "sites": [["Ba", "4a", 0, 0.1481, 0], ["Co", "4a", 0, 0.4133, 0.0464], ["F", "4a", 0, 0.0785, 0.5574], ["F", "4a", 0, 0.3001, 0.2404], ["F", "4a", 0, 0.336, 0.7681], ["F", "4a", 0, 0.4701, 0.3673]], "relaxed_in": "HSEsol", "starting_structure": "a measured one from the Crystallography Open Database", "before_relaxation": {"space_group": "Cmc2_1", "cell": {"a": 4.217, "b": 14.657, "c": 5.866}, "sites": [["Ba", "4a", 0, 0.1476, 0], ["Co", "4a", 0, 0.4129, 0.0395], ["F", "4a", 0, 0.0796, 0.5461], ["F", "4a", 0, 0.3004, 0.2392], ["F", "4a", 0, 0.3332, 0.7642], ["F", "4a", 0, 0.4716, 0.3604]]}}, "values": {"volume_Å3_per_atom": 14.58, "density_g_per_cm3": 5.17, "formation_energy_eV_per_atom": -3.277, "band_gap_eV": 4.88, "least_direct_gap_eV": 4.88, "magnetic_order": "antiferromagnetic", "net_spin_moment_μB_per_formula_unit": 0.0, "largest_atomic_spin_moment_μB": 2.61}, "measured": ["Measured at an unlisted temperature: a = 4.217 Å, b = 14.657 Å and c = 5.866 Å (Kim et al., Journal of the American Chemical Society, 2010; COD 4103704). The relaxed volume is 3.5% smaller. In the measured cell, the relaxed fractional coordinates put every atom within 0.05 Å of its measured place."], "notes_on_the_results": {"notes": ["Relaxed BaCoF₄: space group Cmc2_1, 12 atoms in the primitive cell, 14.58 Å³ per atom, 5.17 g/cm³", "Neighbours: Ba has 11 F at 2.60 to 3.40 Å [2 more F at 3.94 Å]. Co has 6 F at 1.97 to 2.07 Å [CoF₆ octahedron, angles 79 to 98°]. F1 has 2 Co at 2.07 Å (173° apart) and 3 Ba (1 at 2.77, 1 at 3.31 and 1 at 3.40 Å). F2 has 1 Co at 2.00 Å and 3 Ba (1 at 2.62 and 2 at 2.67 Å). F3 has 1 Co at 1.97 Å and 3 Ba (2 at 2.60 and 1 at 3.05 Å). F4 has 2 Co at 1.99 and 2.04 Å (145° apart) and 2 Ba at 2.80 Å. The shortest Ba–Co distance is 3.47 Å and Co–Co 3.85 Å.", "Formation energy: −3.277 eV per atom, from bcc Ba (space group Im-3m), ferromagnetic fcc Co (space group Fm-3m; HSEsol puts this form 172 meV per atom lower than hcp Co) and F₂ molecules.", "Magnetism: antiferromagnetic, with no net moment. Spins are opposed in all of the Co–Co pairs at 3.85 Å and in all at 4.13 Å. The spins form alternating (112) layers, 2.4 Å apart. The pairs that F bridges at over 140° are Co–F–Co at 3.85 Å (145°) and 4.13 Å (173°), all opposed. The moments within atomic spheres, whose radii are about 0.4 of each atom's shortest bond and so grow with it, are Co ±2.61, F2 ±0.03, F3 ±0.04 μB. r²SCAN searched the magnetic orders from nine collinear starts, and its best with opposed spins was then relaxed in HSEsol, as were parallel spins. In HSEsol it lies 24 meV per Co below them. In r²SCAN itself, the best order with opposed spins lies 42 meV per Co below parallel spins.", "This state strains the crystal by up to 0.2% and shifts atoms by up to 0.01 Å, which is averaged out in the structure above.", "r²SCAN had relaxed the crystal to 14.83 Å³ per atom.", "Band gap (HSEsol): 4.88 eV, direct. That is in the zone of the magnetic cell, which is twice as large as the crystal's primitive cell and folds its bands. On this structure r²SCAN's gap is 1.89 eV, and direct."]}, "run_times": {"this_calculation": ["r²SCAN single point, 15 runs: from 6 s (12 atoms, 36 k-points, light settings) to 39 s (12 atoms, 216 k-points, spin-polarised) on 4 vCPUs, summing to 4.3 min.", "r²SCAN single point, 4 runs (spin-polarised): from 6 s (24 atoms, 18 k-points, light settings) to 33 s (24 atoms, 120 k-points) on 16 vCPUs (AMD EPYC), summing to 90 s.", "r²SCAN relaxation (12 atoms, 48 k-points, spin-polarised, 6 steps): 24 s on 4 vCPUs (Intel Xeon).", "r²SCAN relaxation (24 atoms, 24 k-points, spin-polarised, 8 steps): 24 s on 16 vCPUs (AMD EPYC).", "HSEsol single point, 4 runs (spin-polarised): from 85 s (12 atoms, 48 k-points) to 14 min (24 atoms, 24 k-points) on 16 vCPUs (AMD EPYC), summing to 24 min.", "PBEsol+U single point, 4 runs (spin-polarised): from 10 s to 17 s (both of those: 12 atoms, 36 k-points) on 4 vCPUs (Intel Xeon), summing to 52 s.", "PBEsol+U search for the lowest filling of the orbitals, 2 runs (spin-polarised, light settings): 2.2 min (24 atoms, 8 k-points) and 3.9 min (12 atoms, 36 k-points) on 4 vCPUs (Intel Xeon).", "HSEsol single point, with its SCF unconverged (12 atoms, 48 k-points, spin-polarised): 23 s on 16 vCPUs (AMD EPYC).", "HSEsol relaxation, with its SCF unconverged, 2 runs (24 atoms, 24 k-points, spin-polarised): 2.1 to 2.4 min each on 16 vCPUs.", "HSEsol relaxation, 2 runs (spin-polarised, 7 steps): 22 min (12 atoms, 48 k-points) and 48 min (24 atoms, 24 k-points) on 16 vCPUs.", "r²SCAN single point with band energies, 2 runs (24 atoms, 120 k-points, spin-polarised): 36 s (bands at 30 k-points) and 54 s (bands at 86 k-points) on 16 vCPUs (AMD EPYC).", "HSEsol single point with band energies (24 atoms, 24 k-points, bands at 2 k-points, spin-polarised): 6.4 min on 16 vCPUs (AMD EPYC).", "Together these used 30 vCPU-hours."]}}